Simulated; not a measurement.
{"formula": "Ti2Al4C5", "space_group": "R-3m", "property": "band gap", "method": {"name": "HSE06, without phonons or spin–orbit coupling", "program": "dft", "known_error": "In our tests HSE06 closed several narrow gaps, of up to 0.3 eV, and an optical one of 0.75 eV. A zero can also be false where the real crystal has a lower symmetry."}, "structure": {"cell": {"a": 3.244, "c": 39.567}, "sites": [["Ti", "6c", 0, 0, 0.364], ["Al", "6c", 0, 0, 0.0856], ["Al", "6c", 0, 0, 0.1902], ["C", "3a", 0, 0, 0], ["C", "6c", 0, 0, 0.1345], ["C", "6c", 0, 0, 0.2706]], "relaxed_in": "r²SCAN", "starting_structure": "a calculated one from the Alexandria database"}, "values": {"band_gap_eV": 0.0}, "ground_state": {"method": "r²SCAN", "program": "dft", "energy_above_hull_meV_per_atom": 74, "band_gap_eV": 0.0, "magnetic_order": "none"}, "run_times": {"this_property": ["HSE06 single point with band energies (11 atoms, 169 k-points, bands at 4 k-points): 2.3 min on 16 vCPUs (AMD EPYC)."]}}